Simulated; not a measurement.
{"property": "hyperfine couplings of a paramagnetic defect, as ESR and ENDOR would see them", "host": "zinc-blende GaAs", "formula": "GaAs", "defect": "O on a site of As next to Sn on a site of Ga", "symbol": "O_As–Sn_Ga", "charge": 1, "spin_S": "1/2", "method": "Every coupling is calculated by DFT, and not measured, in the plane-wave PAW program VASP 6.6.1 (a patched build), with the tensors as in Szász, Hornos, Marsman and Gali (Phys. Rev. B 88, 075202). Each is under its method's name: the screened hybrid HSE06; DD-PBE0, an unscreened hybrid with a share of 1/ε∞ = 0.086 of exact exchange (with ε∞ from r²SCAN in our DFT code); the meta-GGA r²SCAN; or the GGA PBEsol. With less exact exchange a trapped carrier tends to spread further. The cell has 216 sites, on r²SCAN's lattice from our DFT code, with one mean-value k-point, a cutoff of 400 eV and the PAW files As_GW, Ga_GW, O and Sn_d_GW. The starting structure and the spin came from an earlier search over sites, shapes and spins, in r²SCAN and HSE06 in our DFT code. HSE06 relaxed it at that spin, aiming at forces under 0.05 eV/Å. Each method was then made self-consistent at that one structure and spin, from HSE06's orbitals. To show the one k-point's error, which is probably smaller in the hybrids, PBEsol was also run on a 2×2×2 Monkhorst–Pack mesh. The contact term includes VASP's perturbative term for the core's polarisation at O, which VASP finds with a GGA's potential in every method. It leaves out the frozen core's polarisation at As, Ga and Sn. No quadrupole coupling is given for Ga, as the field gradient there depends too much on the PAW file or on spin–orbit coupling. The calculation is scalar-relativistic, with no spin–orbit coupling, and so has no g shift and no orbital term. It has no vibrations either. Nuclear spins, moments and abundances are from EasySpin's table, after Stone (IAEA INDC(NDS)-0658 and 0650).", "lab_check": "For nuclei other than transition-metal guests' own, the method passed its check against 73 measured couplings of 45 centres: HSE06's median error in a coupling's size was 7%, with 65 within 30%. DD-PBE0's was 7%, r²SCAN's 10% and PBEsol's 19%. HSE06's median error in 16 measured quadrupole couplings' sizes was 8%, and 58 of 71 centres had the point group of their source's model. Signs weren't checked, and many of the measured values were read from abstracts or from others' tables. Another 8 measured centres have no finished calculation.", "known_error": "In tests in HSE06 on a few centres, the largest coupling of the atom with the most spin changed by up to 7% in a cell twice as large (5 centres, in SiC, AlN, Si₃N₄ and HfO₂), by up to 3% with a higher cutoff and finer grids (9 centres), and by under 1% when relaxed further (10). In the first two of those tests, weaker couplings changed by up to 11% and 6%. All of those were at the Γ point. For five more centres in smaller cells of InGaZnO₄, In₂O₃ and ZnO, three of them at a mean-value point, the higher cutoff and finer grids changed none by over 4%. In narrower gaps the spin reaches further, and the errors are larger: for Se⁺ in Si, in PBEsol, 512 sites on a mesh changed the nearest Si's coupling by about 20%, and a weaker one by over a factor of two. Each PAW file was tested on a few small radicals or free ions, against all-electron X2C in PySCF in the same functional, with the coupling's operator by our own code. Each isotope below has VASP's error in a for the worst test with s-like spin, and for the worst with pure p or d spin, whose a comes from polarisation alone, where there was such a test. Those errors are percentages of the all-electron HSE06 value, and a positive one lies on the side away from zero. With p or d spin, much of r²SCAN's and PBEsol's difference from HSE06 in a is this error in the core's treatment, so b and the atoms' spins compare the functionals more fairly. The field gradients weren't tested in that way. Quadrupole couplings of B, Zn, Ga, Ge and In may be somewhat off. Searching 61 defects again, with three times the random moves, found a lower state at 7 of their 183 stable charges (4%).", "definitions": "Couplings are for H = S·A·I, with the state's whole spin S, and include the sign of the isotope's magnetic moment. The isotropic part a is the contact term. The axial part b is half of the dipolar principal value of largest size, so an axial tensor has a + 2b along its axis and a − b across it. At g = 2, 28.0 MHz splits a line by 1 mT. Vzz is the electric field gradient's principal value of largest size, and η is |Vxx − Vyy|/|Vzz|. In the methods other than HSE06, b and Vzz are from the principal values whose axes lie nearest to HSE06's. An atom's spin is the net spin, in electrons, of all the space that is nearer to it than to any other atom, so a vacancy's is shared among its neighbours. The parts by angular momentum are those within its PAW sphere, which misses much of a diffuse orbital and can take in some of a neighbour's. Places are in Å from the defect's middle. They and the axes are in the Cartesian frame of the primitive cell below. A small v is a vacancy.", "notes": ["In the search this charge was never the lowest, at any Fermi level in the gap, so it would be seen only out of equilibrium, as after light or irradiation."], "structure_in_HSE06": {"in_words": "One O lies 0.60 Å from a 4-fold site of As, with 3 Ga at 2.02 to 2.03 Å. One Sn lies on a 4-fold site of Ga, with 3 As at 2.61 Å and 1 O at 2.97 Å. Those two atoms are 2.97 Å apart.", "atoms_as_element_x_y_z_spin": ["O 0.86 -0.86 -0.86 0.10", "Sn -0.86 0.86 0.86 0.39", "Ga 1.84 -1.84 0.62 0.01", "Ga -0.62 -1.84 -1.84 0.01", "Ga 1.84 0.62 -1.84 0.01", "As -2.41 -0.55 2.41 0.08", "As 0.55 2.41 2.41 0.08", "As -2.41 2.41 -0.55 0.08"]}, "spin_on_all_atoms_by_element": {"HSE06": {"As": 0.38, "Ga": 0.12, "O": 0.1, "Sn": 0.39}, "DD-PBE0": {"As": 0.41, "Ga": 0.14, "O": 0.1, "Sn": 0.35}, "r²SCAN": {"As": 0.4, "Ga": 0.13, "O": 0.1, "Sn": 0.37}, "PBEsol": {"As": 0.44, "Ga": 0.17, "O": 0.09, "Sn": 0.31}, "PBEsol on the mesh": {"As": 0.43, "Ga": 0.16, "O": 0.1, "Sn": 0.31}}, "isotopes": {"¹¹⁹Sn": {"I": "1/2", "γ/2π_MHz/T": -15.966, "natural_abundance_percent": 8.59, "tests_on_radicals": {"with s-like spin": {"all_electron_a_in_HSE06_MHz": -4108, "VASP's_error_percent": {"HSE06": -2, "r²SCAN": -3, "PBEsol": 4}}, "with pure p spin": {"all_electron_a_in_HSE06_MHz": -1134, "VASP's_error_percent": {"HSE06": -9, "r²SCAN": -22, "PBEsol": 8}}, "VASP's_error_in_b_in_HSE06_percent": 0}}, "¹⁷O": {"I": "5/2", "γ/2π_MHz/T": -5.774, "Q_barn": -0.0256, "natural_abundance_percent": 0.038, "tests_on_radicals": {"with s-like spin": {"all_electron_a_in_HSE06_MHz": -275, "VASP's_error_percent": {"HSE06": 3, "r²SCAN": 15, "PBEsol": 6}}, "with pure p spin": {"all_electron_a_in_HSE06_MHz": -58.8, "VASP's_error_percent": {"HSE06": 5, "r²SCAN": 69, "PBEsol": 19}}, "VASP's_error_in_b_in_HSE06_percent": 2}}, "⁷⁵As": {"I": "3/2", "γ/2π_MHz/T": 7.315, "Q_barn": 0.314, "natural_abundance_percent": 100.0, "tests_on_radicals": {"with s-like spin": {"all_electron_a_in_HSE06_MHz": 1127, "VASP's_error_percent": {"HSE06": 2, "r²SCAN": -3, "PBEsol": 3}}, "with pure p spin": {"all_electron_a_in_HSE06_MHz": -25.0, "VASP's_error_percent": {"HSE06": 43, "r²SCAN": 218, "PBEsol": -30}}, "VASP's_error_in_b_in_HSE06_percent": 1}}, "⁶⁹Ga": {"I": "3/2", "γ/2π_MHz/T": 10.248, "Q_barn": 0.171, "natural_abundance_percent": 60.108, "tests_on_radicals": {"with s-like spin": {"all_electron_a_in_HSE06_MHz": 1783, "VASP's_error_percent": {"HSE06": 1, "r²SCAN": -4, "PBEsol": 1}}, "with pure p spin": {"all_electron_a_in_HSE06_MHz": -310, "VASP's_error_percent": {"HSE06": 6, "r²SCAN": 39, "PBEsol": 2}}, "VASP's_error_in_b_in_HSE06_percent": 3}}}, "about_the_shells": "No symmetry was imposed on the runs. The approximate point group has those of the crystal's operations that keep the nearby atoms within 0.07 Å (0.2 Å in a flexible network, if its bonds match), and the main spins and their couplings within 15%, in HSE06 or on a mesh if one was run. Spins and tensors are averaged over it, since the supercell and its k-point often have less symmetry than the defect. Where they split like nuclei by more than that, the group found is too low. A shell is the nuclei of one element that lie about as far from the defect's middle and whose principal values match within about 5% of the largest, by symmetry or by chance. Its values are their mean, and its place, neighbours and axis are those of one of them. Only the defect's own atoms, those with the most spin and the most strongly coupled are given, and none that lies nearly as close to the defect's image in the next cell. The values are for one frozen structure, whose spin can be gathered on fewer atoms than ESR finds. A real centre that hops or tunnels between like distortions shows their average, and one on another of the host's sites may differ.", "approximate_point_group": "C3v", "shells": [{"nucleus": "¹¹⁹Sn", "count": 1, "role": "the defect's own and the one with the most spin in HSE06", "place_Å": "-0.86 0.86 0.86", "neighbours": "3 As at 2.61 Å and 1 O at 2.97 Å", "spin_on_each_atom": {"HSE06": 0.394, "DD-PBE0": 0.352, "r²SCAN": 0.374, "PBEsol": 0.306, "PBEsol on the mesh": 0.313}, "spin_in_its_sphere_in_HSE06": {"s": 0.105, "p": 0.18, "d": -0.002, "f": 0.002}, "isotropic_a_MHz": {"HSE06": -4758, "DD-PBE0": -4221, "r²SCAN": -4742, "PBEsol": -3699, "PBEsol on the mesh": -3845}, "axial_b_MHz": {"HSE06": -329, "DD-PBE0": -292, "r²SCAN": -312, "PBEsol": -249, "PBEsol on the mesh": -254}, "principal_values_in_HSE06_MHz": [-5415, -4430, -4430], "axis_of_b_in_HSE06": "-0.58 0.58 0.58"}, {"nucleus": "¹⁷O", "count": 1, "role": "the defect's own", "place_Å": "0.86 -0.86 -0.86", "from_the_nearest_atom_with_the_most_spin_Å": 2.97, "neighbours": "3 Ga at 2.02 to 2.03 Å", "spin_on_each_atom": {"HSE06": 0.1, "DD-PBE0": 0.097, "r²SCAN": 0.102, "PBEsol": 0.092, "PBEsol on the mesh": 0.096}, "spin_in_its_sphere_in_HSE06": {"s": 0.009, "p": 0.055}, "isotropic_a_MHz": {"HSE06": -81.8, "DD-PBE0": -79.3, "r²SCAN": -83.3, "PBEsol": -80.0, "PBEsol on the mesh": -76.9}, "core's_part_of_a_in_HSE06_MHz": 8.12, "axial_b_MHz": {"HSE06": -10.7, "DD-PBE0": -10.2, "r²SCAN": -11.2, "PBEsol": -8.91, "PBEsol on the mesh": -9.9}, "principal_values_in_HSE06_MHz": [-103, -71.2, -71.2], "axis_of_b_in_HSE06": "-0.58 0.58 0.58", "quadrupole_coupling_eQVzz/h_MHz": {"HSE06": 6.45, "DD-PBE0": 6.18, "r²SCAN": 6.24, "PBEsol": 5.99, "PBEsol on the mesh": 5.9}, "η_in_HSE06": 0.0}, {"nucleus": "⁷⁵As", "count": 3, "place_Å": "-2.41 -0.55 2.41", "from_the_nearest_atom_with_the_most_spin_Å": 2.61, "neighbours": "3 Ga at 2.46 to 2.47 Å and 1 Sn at 2.61 Å", "spin_on_each_atom": {"HSE06": 0.084, "DD-PBE0": 0.082, "r²SCAN": 0.082, "PBEsol": 0.075, "PBEsol on the mesh": 0.077}, "spin_in_its_sphere_in_HSE06": {"s": 0.001, "p": 0.042, "d": 0.001}, "isotropic_a_MHz": {"HSE06": 14.5, "DD-PBE0": 9.19, "r²SCAN": 20.8, "PBEsol": 11.5, "PBEsol on the mesh": 11.8}, "axial_b_MHz": {"HSE06": 30.9, "DD-PBE0": 29.7, "r²SCAN": 31.0, "PBEsol": 27.1, "PBEsol on the mesh": 27.8}, "principal_values_in_HSE06_MHz": [76.3, -19.1, -13.8], "axis_of_b_in_HSE06": "-0.69 -0.24 0.69", "quadrupole_coupling_eQVzz/h_MHz": {"HSE06": 69.3, "DD-PBE0": 63.7, "r²SCAN": 63.3, "PBEsol": 58.7, "PBEsol on the mesh": 58.8}, "η_in_HSE06": 0.05}, {"nucleus": "⁶⁹Ga", "count": 3, "place_Å": "-3.79 3.79 0.96", "from_the_nearest_atom_with_the_most_spin_Å": 4.15, "neighbours": "4 As at 2.44 to 2.47 Å", "spin_on_each_atom": {"HSE06": 0.021, "DD-PBE0": 0.021, "r²SCAN": 0.021, "PBEsol": 0.021, "PBEsol on the mesh": 0.021}, "spin_in_its_sphere_in_HSE06": {"s": 0.002, "p": 0.013, "d": 0.004}, "isotropic_a_MHz": {"HSE06": 25.1, "DD-PBE0": 21.8, "r²SCAN": 23.3, "PBEsol": 21.0, "PBEsol on the mesh": 21.9}, "axial_b_MHz": {"HSE06": 6.59, "DD-PBE0": 6.45, "r²SCAN": 6.82, "PBEsol": 6.01, "PBEsol on the mesh": 6.03}, "principal_values_in_HSE06_MHz": [38.3, 19.1, 18.0], "axis_of_b_in_HSE06": "-0.55 0.55 0.63"}, {"nucleus": "⁷⁵As", "count": 3, "place_Å": "-5.17 -0.51 5.17", "from_the_nearest_atom_with_the_most_spin_Å": 6.26, "neighbours": "4 Ga at 2.45 to 2.46 Å", "spin_on_each_atom": {"HSE06": 0.021, "DD-PBE0": 0.022, "r²SCAN": 0.022, "PBEsol": 0.022, "PBEsol on the mesh": 0.023}, "spin_in_its_sphere_in_HSE06": {"s": 0.001, "p": 0.011}, "isotropic_a_MHz": {"HSE06": 22.4, "DD-PBE0": 19.9, "r²SCAN": 24.2, "PBEsol": 20.0, "PBEsol on the mesh": 20.6}, "axial_b_MHz": {"HSE06": 7.75, "DD-PBE0": 8.11, "r²SCAN": 8.36, "PBEsol": 8.06, "PBEsol on the mesh": 8.29}, "principal_values_in_HSE06_MHz": [37.9, 15.2, 14.2], "axis_of_b_in_HSE06": "-0.65 -0.40 0.65", "quadrupole_coupling_eQVzz/h_MHz": {"HSE06": 7.52, "DD-PBE0": 7.47, "r²SCAN": 7.07, "PBEsol": 7.25, "PBEsol on the mesh": 6.48}, "η_in_HSE06": 0.25}, {"nucleus": "⁶⁹Ga", "count": 3, "place_Å": "-6.59 6.59 0.91", "from_the_nearest_atom_with_the_most_spin_Å": 8.11, "neighbours": "4 As at 2.45 to 2.46 Å", "spin_on_each_atom": {"HSE06": 0.005, "DD-PBE0": 0.006, "r²SCAN": 0.006, "PBEsol": 0.006, "PBEsol on the mesh": 0.006}, "spin_in_its_sphere_in_HSE06": {"p": 0.003, "d": 0.001}, "isotropic_a_MHz": {"HSE06": 10.7, "DD-PBE0": 11.2, "r²SCAN": 11.8, "PBEsol": 12.3, "PBEsol on the mesh": 12.0}, "axial_b_MHz": {"HSE06": 1.5, "DD-PBE0": 1.63, "r²SCAN": 1.74, "PBEsol": 1.73, "PBEsol on the mesh": 1.77}, "principal_values_in_HSE06_MHz": [13.7, 9.35, 9.02], "axis_of_b_in_HSE06": "-0.56 0.56 0.61"}, {"nucleus": "⁶⁹Ga", "count": 3, "place_Å": "1.84 0.62 -1.84", "from_the_nearest_atom_with_the_most_spin_Å": 3.82, "neighbours": "1 O at 2.03 Å and 3 As at 2.44 to 2.51 Å", "spin_on_each_atom": {"HSE06": 0.01, "DD-PBE0": 0.011, "r²SCAN": 0.009, "PBEsol": 0.013, "PBEsol on the mesh": 0.012}, "spin_in_its_sphere_in_HSE06": {"s": -0.001, "p": 0.004}, "isotropic_a_MHz": {"PBEsol": 1.06, "PBEsol on the mesh": -1.75}, "axial_b_MHz": {"HSE06": 1.86, "DD-PBE0": 2.21, "r²SCAN": 1.88, "PBEsol": 2.48, "PBEsol on the mesh": 2.3}, "principal_values_in_HSE06_MHz": [-12.4, -11.8, -6.51], "axis_of_b_in_HSE06": "0.47 0.75 -0.47"}, {"nucleus": "⁷⁵As", "count": 3, "caution": "Some of these results are doubtful; see the notes after them.", "place_Å": "-2.33 5.19 2.33", "from_the_nearest_atom_with_the_most_spin_Å": 4.81, "neighbours": "4 Ga at 2.44 to 2.46 Å", "spin_on_each_atom": {"HSE06": 0.0, "DD-PBE0": 0.001, "r²SCAN": 0.001, "PBEsol": 0.003, "PBEsol on the mesh": 0.002}, "isotropic_a_MHz": {"HSE06": -3.37, "DD-PBE0": -2.72, "r²SCAN": -2.64, "PBEsol": -1.72, "PBEsol on the mesh": -1.87}, "axial_b_MHz": {"HSE06": 0.89, "DD-PBE0": 1.17, "r²SCAN": 1.07, "PBEsol": 1.56, "PBEsol on the mesh": 1.52}, "principal_values_in_HSE06_MHz": [-4.59, -3.92, -1.59], "axis_of_b_in_HSE06": "-0.57 0.59 0.57", "quadrupole_coupling_eQVzz/h_MHz": {"HSE06": -7.22, "DD-PBE0": -6.65, "r²SCAN": -6.83, "PBEsol": -5.74, "PBEsol on the mesh": -3.4}, "η_in_HSE06": 0.77, "notes_on_the_results": {"caution": ["Between the one k-point and the mesh, PBEsol differs by over a third in this shell's quadrupole coupling, so every method is rough there."]}}], "agreement_between_methods": {"about": "Each is against HSE06. The overlap is 1 − Σ|s − s′|/Σ(|s| + |s′|) over all atoms, and is 1 where their spins are the same. The counts and the mean are over the shells above that have a principal value of 5 MHz or more in HSE06, and the mean is of the changes' sizes, in the principal value whose axis lies nearest to that of HSE06's largest.", "DD-PBE0": {"overlap_of_the_atoms'_spins": 0.95, "shells_with_the_same_sign_of_a": "7 of 7", "same_strongest_shell": true, "mean_change_in_the_largest_principal_value_percent": 12}, "r²SCAN": {"overlap_of_the_atoms'_spins": 0.97, "shells_with_the_same_sign_of_a": "7 of 7", "same_strongest_shell": true, "mean_change_in_the_largest_principal_value_percent": 11}, "PBEsol": {"overlap_of_the_atoms'_spins": 0.88, "shells_with_the_same_sign_of_a": "6 of 7", "same_strongest_shell": true, "mean_change_in_the_largest_principal_value_percent": 23}}, "host_crystal": {"space_group": "F-43m", "primitive_cell_Å": ["2.8340 -2.8341 0.0000", "-2.8340 0.0000 -2.8340", "2.8340 2.8341 0.0000"], "supercell_matrix": [[3, 6, 3], [3, 0, 3], [3, 0, -3]], "nearest_image_Å": 17}, "run_times": ["a rough start in PBEsol or PBEsol+U, an HSE06 relaxation, and the couplings in HSE06 and then in the three other methods, and in PBEsol on a mesh, in VASP (216 atoms): 16,323 s on 32 vCPUs (Intel Xeon)."]}